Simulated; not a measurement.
{"formula": "Mn31Si12", "space_group": "P321", "property": "relaxed structure and formation energy", "method": {"name": "r²SCAN", "program": "dft", "known_error": "On magnetic metals in our tests, it missed measured formation enthalpies by 0.08 eV per atom and volumes by 2% on average. Its competing phases and elements may have used any of our builds. Put on one zero, their energies agreed within 0.13 meV per atom in nine of ten, but about one magnetic run in fifty ended in another state."}, "notes": ["The hull is built from a list of measured and predicted phases of these elements, in the same method. Most of those were relaxed by a learned potential and then loosely by DFT, which in a few left the potential's cell as it was.", "In our tests the cohesive energies of 22 transition metals missed by 0.4 eV per atom on average, and a compound carries its elements' errors in proportion.", "The states at the Fermi level are averaged over about 0.1 eV.", "A label such as Mn1 counts that element's sites, in the structure's order.", "The formation energy is relative to antiferromagnetic δ-Mn (lower in r²SCAN than its usual form) and diamond Si.", "Our list of phases has no other structure of this formula, so none was compared.", "r²SCAN can give a metal moments that are too large, or that the real one lacks, and can choose the wrong order.", "r²SCAN's large moments on Mn made several metals' volumes over 5% too large in our tests."], "caution": "Some of these results are doubtful; see the notes after them.", "structure": {"cell": {"a": 7.054, "c": 13.107}, "sites": [["Mn", "1a", 0, 0, 0], ["Mn", "2c", 0, 0, 0.4052], ["Mn", "2d", "1/3", "2/3", 0.0635], ["Mn", "2d", "1/3", "2/3", 0.5733], ["Mn", "6g", 0.0345, 0.3618, 0.1903], ["Mn", "6g", 0.0392, 0.707, 0.702], ["Mn", "6g", 0.0552, 0.6918, 0.9042], ["Mn", "6g", 0.0845, 0.4243, 0.4022], ["Si", "2c", 0, 0, 0.2017], ["Si", "2d", "1/3", "2/3", 0.2659], ["Si", "2d", "1/3", "2/3", 0.7837], ["Si", "3e", 0.352, 0, 0], ["Si", "3f", 0.6834, 0, 0.5]], "relaxed_in": "r²SCAN", "before_relaxation": {"source": "a guess, made by putting other elements into another crystal's structure, and relaxing or resizing it with learned potentials", "space_group": "P321", "cell": {"a": 6.945, "c": 12.386}, "sites": [["Mn", "1a", 0, 0, 0], ["Mn", "2c", 0, 0, 0.3984], ["Mn", "2d", "1/3", "2/3", 0.0694], ["Mn", "2d", "1/3", "2/3", 0.5751], ["Mn", "6g", 0.0273, 0.3532, 0.1953], ["Mn", "6g", 0.032, 0.7009, 0.6985], ["Mn", "6g", 0.0453, 0.6876, 0.9011], ["Mn", "6g", 0.0794, 0.4201, 0.4032], ["Si", "2c", 0, 0, 0.1921], ["Si", "2d", "1/3", "2/3", 0.2667], ["Si", "2d", "1/3", "2/3", 0.782], ["Si", "3e", 0.3504, 0, 0], ["Si", "3f", 0.6937, 0, 0.5]]}}, "values": {"formation_energy_eV_per_atom": -0.238, "energy_above_hull_meV_per_atom": 67, "cohesive_energy_eV_per_atom": 3.87, "band_gap_eV": 0.0, "states_at_fermi_level_per_eV_per_atom": 0.57, "unenhanced_sommerfeld_coefficient_mJ_per_K2_per_mol_of_atoms": 1.34, "density_g_per_cm3": 6.0, "volume_Å3_per_atom": 13.13, "magnetic_order": "ferrimagnetic", "kind_of_order_is_decided_in_this_method": false, "net_moment_μB_per_formula_unit": 2.43, "dimensions_of_bonding": 3, "is_polar": false, "nearest_neighbours_Å": {"Mn–Si": 2.35, "Mn–Mn": 2.49}, "neighbours": {"Mn1": "5 Si (3 at 2.48 and 2 at 2.64 Å) and 6 Mn at 2.70 Å", "Mn2": "7 Mn (1 at 2.49, 3 at 2.63 and 3 at 2.74 Å) and 4 Si (3 at 2.56 and 1 at 2.67 Å)", "Mn3": "4 Si (3 at 2.43 and 1 at 2.65 Å) and 9 Mn (3 at 2.67, 3 at 2.70 and 3 at 2.93 Å)", "Mn4": "4 Si (3 at 2.60 and 1 at 2.76 Å) and 9 Mn (3 at 2.70, 3 at 2.80 and 3 at 2.83 Å)", "Mn5": "4 Si at 2.35 to 2.52 Å and 8 Mn at 2.61 to 2.84 Å [anticuboctahedron]", "Mn6": "4 Si (1 at 2.47, 1 at 2.55 and 2 at 2.66 Å) and 9 Mn at 2.63 to 3.02 Å", "Mn7": "5 Si at 2.48 to 3.01 Å and 8 Mn at 2.60 to 2.93 Å", "Mn8": "3 Si (1 at 2.48, 1 at 2.49 and 1 at 2.54 Å) and 10 Mn at 2.66 to 3.02 Å", "Si1": "11 Mn at 2.44 to 2.77 Å", "Si2": "10 Mn at 2.35 to 2.66 Å", "Si3 and Si5": "10 Mn at 2.47 to 2.76 Å", "Si4": "11 Mn (9 at 2.43 to 2.56 and 2 at 3.01 Å)"}, "shortest_distances_of_other_pairs_Å": {"Si–Si": 3.63}, "lowest_mixture_of_other_formulas": [{"formula": "Mn3Si", "space_group": "I4/mmm", "share_of_atoms": 0.767, "formation_energy_eV_per_atom": -0.283, "structure_is_from": "our own calculations"}, {"formula": "Mn5Si3", "space_group": "P6_3/mcm", "share_of_atoms": 0.233, "formation_energy_eV_per_atom": -0.378, "structure_is_from": "the Materials Project"}], "energy_above_that_mixture_meV_per_atom": 67}, "notes_on_the_results": {"notes": ["DFT reaches this structure both by itself and after a learned potential has taken the relaxation's first steps. No distortion of lower symmetry was looked for, except any that an order of spins or orbitals brings, so the crystal may be unstable against one.", "The relaxed crystal is itself among the listed phases, one built by analogy with a form of Ni₃₁Si₁₂.", "The magnetic order is undecided, since most of the net moment is that of Mn spins, alone or in chains or layers, on which the other spins' couplings largely cancel, and no order was obtained that differs only in that these alternate.", "A non-collinear magnetic order, of which none was calculated, is likely to be lower.", "In its magnetic order, a distortion shifts atoms by up to 0.05 Å, which is averaged out in the structure that is given."]}, "run_times": {"relaxation_and_ground_state": ["The learned potential PET-OMat, first guess at the structure, which DFT may not use (43 atoms): 15 s on 4 vCPUs (AMD EPYC).", "r²SCAN single point, 88 runs (spin-polarised): from 43 s (43 atoms, 36 k-points) to 7.1 min (43 atoms, 108 k-points, light settings) on 16 vCPUs (Intel Xeon), summing to 4.2 h.", "r²SCAN relaxation, 7 runs (spin-polarised): from 1.9 min (43 atoms, 81 k-points, 5 steps) to 5.2 min (43 atoms, 108 k-points, 9 steps) on 16 vCPUs (Intel Xeon), summing to 25 min.", "r²SCAN single point with band energies (43 atoms, 196 k-points, bands at 98 k-points, spin-polarised): 4.3 min on 16 vCPUs (Intel Xeon).", "Together these used 76 vCPU-hours."]}}